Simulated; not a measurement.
{"material": "amorphous AlPO₄", "nominal_atomic_percent": {"Al": 16.67, "O": 66.67, "P": 16.67}, "how_its_cells_were_made": "The learned potential PET-MAD-S 1.6 cooled 6 melts of about 102 atoms (starting temperature 3200 to 4300 K) at 70 to 94 K/ps, with its pressure corrected to DFT's, to 45% of their starting temperature, and then to 300 K in a few ps. VASP, in r²SCAN+rVV10 without spin, then relaxed each glass's atoms and volume at 0 K. Springs kept the hot anions from pairing. So fast a quench leaves more disorder than a real glass has, and the composition may really crystallise or unmix.", "cell": "Number 3 of 6. One cell's values scatter about the glass's.", "atoms_in_the_cell": {"Al": 17, "O": 68, "P": 17}, "structure": {"method": "A learned potential's quench, last relaxed in r²SCAN+rVV10 by our DFT code.", "cubic_cell_side_angstrom": 11.056, "positions_angstrom": {"Al": [[7.79, 8.5, 5.85], [9.71, 10.09, 3.83], [10.06, 4.21, 0.34], [0.69, 0.08, 5.79], [1.24, 2.02, 0.3], [2.24, 7.64, 0.94], [3.5, 0.02, 5.16], [9.24, 1.35, 10.6], [9.7, 8.71, 10.15], [1.1, 4.21, 4.45], [6.76, 9.37, 3.08], [5.42, 4.63, 8.56], [3.49, 5.91, 5.04], [5.58, 0.19, 9.11], [10.61, 4.85, 8.44], [2.08, 8.93, 7.25], [7.01, 4.11, 3.76]], "O": [[0.77, 7.82, 6.87], [0.26, 2.87, 3.69], [10.33, 5.14, 10.05], [6.23, 10.92, 10.7], [10.65, 4.78, 1.88], [8.62, 4.59, 3.33], [2.42, 6.13, 11.04], [9.76, 7.7, 0.51], [3.18, 7.58, 4.51], [6.66, 0.03, 3.39], [8.58, 0.1, 0.57], [1.37, 1.48, 1.95], [10.36, 7.83, 8.86], [3.33, 9.93, 3.72], [6.79, 0.88, 8.02], [1.31, 4.99, 8.35], [10.84, 10.03, 10.42], [6.0, 3.55, 0.65], [4.21, 1.29, 8.91], [2.15, 10.3, 6.18], [1.67, 9.77, 8.75], [10.82, 5.37, 4.31], [8.75, 1.59, 6.66], [10.04, 3.23, 7.97], [7.74, 2.25, 10.42], [2.65, 3.03, 8.03], [10.54, 2.44, 0.12], [10.12, 5.99, 7.22], [10.29, 9.18, 2.45], [4.02, 4.71, 9.72], [9.55, 6.83, 2.79], [6.21, 8.34, 6.74], [5.79, 6.13, 0.51], [6.86, 4.37, 9.52], [6.59, 1.35, 5.58], [2.08, 3.57, 10.96], [10.32, 0.66, 3.14], [1.66, 0.56, 10.46], [6.14, 5.73, 7.43], [7.81, 10.33, 6.37], [8.32, 4.31, 0.58], [8.05, 9.31, 10.08], [5.37, 8.48, 3.57], [0.78, 7.33, 1.86], [7.1, 9.31, 1.36], [6.9, 4.34, 5.48], [1.18, 3.78, 6.16], [5.82, 4.91, 2.76], [4.81, 10.2, 6.03], [8.16, 9.11, 4.12], [3.7, 8.23, 7.2], [0.15, 1.23, 7.01], [5.06, 3.2, 7.58], [9.33, 8.27, 6.67], [6.64, 2.45, 3.4], [1.48, 0.86, 4.38], [2.02, 9.15, 0.05], [3.19, 5.21, 6.73], [9.63, 0.95, 8.93], [5.12, 9.71, 8.5], [3.89, 4.57, 1.21], [3.49, 8.0, 2.07], [5.2, 6.06, 5.15], [7.57, 6.71, 5.5], [4.55, 1.18, 4.13], [2.61, 4.85, 4.04], [3.6, 1.45, 6.42], [10.47, 10.17, 5.31]], "P": [[7.27, 3.64, 10.78], [3.94, 2.17, 7.68], [9.96, 1.76, 7.68], [7.46, 10.17, 0.16], [10.4, 7.8, 1.87], [7.45, 0.66, 6.69], [0.57, 1.45, 3.26], [3.82, 8.51, 3.48], [6.05, 1.23, 4.06], [5.44, 4.95, 1.3], [6.46, 5.76, 5.93], [3.06, 4.76, 10.91], [10.4, 7.49, 7.36], [4.97, 9.11, 7.09], [9.91, 5.32, 3.11], [1.3, 10.14, 10.18], [2.09, 4.31, 7.26]]}}, "density": {"method": "The volume that VASP's r²SCAN+rVV10 gave after the learned potential's quench.", "known_error": "It was 4% from the measured density (root mean square) in 45 oxide glasses and dense films.", "g_per_cm3": 2.55}, "thermal_conductivity": {"method": "Calculated by the harmonic theory of Allen and Feldman, in r²SCAN+rVV10 without spin, by our plane-wave PAW DFT code. That relaxed the cell's atoms again at its volume, to 0.003 eV/Å, and found its force constants by perturbation theory, at 500 eV and Γ. They were interpolated to 4×4×4 wavevectors, with the long-ranged forces of the Born charges. A mode's diffusivity sums its couplings to the others by the heat flux, and we gave that sum's delta function a Gaussian's standard deviation of 1.5 meV, which is four spacings of the lower half of the modes. The modes have Bose–Einstein statistics, and the structure is frozen at every temperature. Anharmonicity, the long free paths of sound waves, any electrons' heat and a film's interfaces are left out.", "known_error": "It usually reads low, and it failed its check on films. For about 55 bulk oxide glasses at room temperature, it gave a median 0.8 of the measured value, and 0.65 to 1.1 for eight in ten. About a quarter of those were measured as diffusivities, which we multiplied by our own heat capacities. For 19 oxide and nitride films the median was 0.8 too, but that range was 0.5 to 1.6, and it predicted the changes between one laboratory's films no better than assuming none. In–Zn and In–Ga–Zn oxides read 0.45 to 0.75, and no oxide of Hf or Zr could be checked. Other temperatures are nearly unchecked, and the cold values can be much lower still, as Si₃N₄'s was at 100 K.", "at_300_k_w_per_m_k": 0.815, "along_x_y_and_z_at_300_k_w_per_m_k": [0.835, 0.863, 0.747], "by_temperature_w_per_m_k": {"100 K": 0.422, "150 K": 0.573, "200 K": 0.679, "250 K": 0.757, "300 K": 0.815, "400 K": 0.897, "500 K": 0.949, "600 K": 0.983}}, "dielectric_response": {"method": "Perturbation theory in r²SCAN+rVV10 by our DFT code, on a shifted 2×2×2 mesh, with the ions' part from the harmonic modes at Γ. One soft mode can dominate that part in a cell.", "known_error": "These weren't themselves checked against measurements. In 356 oxide cells both constants were a median 2% above those of a method in VASP, whose static constant erred by about 25% against measured oxides. That one was 1.6 to 1.8 times too high for five of nine films with much La or Zr, and only 0.4 to 0.6 of the four highest measured constants, those of Nb₂O₅, SrTa₂O₆, LaLuO₃ and a bismuth borate.", "electronic_dielectric_constant": 2.31, "static_dielectric_constant": 4.68, "mean_born_charges_e": {"Al": 2.83, "O": -1.58, "P": 3.49}}, "run_times": ["r²SCAN+rVV10 relaxation, perturbation theory with a field and Allen–Feldman sums in our DFT code (102 atoms): 440 s on 16 vCPUs (AMD EPYC)."]}